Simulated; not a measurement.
{"formula": "YbBiO2I", "space_group": "P2_1/m", "property": "refractive index and optical absorption", "method": {"name": "r²SCAN with spin–orbit coupling, by independent particles, with the shift that would give HSE06's gap without the coupling, and without excitons, local fields or phonons", "program": "dft"}, "notes": ["Optical spectrum by independent particles, in the DFT code with r²SCAN and spin–orbit coupling, on the structure that r²SCAN relaxed, without excitons, local fields or phonons. Each transition is smeared by 0.1 eV, which limits how well an onset is placed.", "The remaining notes are on the crystal's structure and ground state.", "r²SCAN binds trivalent Yb too weakly, by about 0.6 eV for each Yb atom beyond its usual error, and divalent YbCl₂ by 0.4, in our tests against measurement.", "r²SCAN puts ytterbium's filled 4f states too high, so the real gap may be much wider than r²SCAN's.", "The ground state's two gaps alone don't show whether spin–orbit coupling has inverted the bands."], "caution": "Some of these results are doubtful; see the notes after them.", "structure": {"cell": {"a": 7.282, "b": 4.131, "c": 7.859, "beta": 104.58}, "sites": [["Yb", "2e", 0.1552, 0.25, 0.4208], ["Bi", "2e", 0.1535, 0.25, 0.904], ["O", "2e", 0.9887, 0.25, 0.1127], ["O", "2e", 0.988, 0.25, 0.6354], ["I", "2e", 0.5495, 0.25, 0.2936]], "relaxed_in": "r²SCAN", "starting_structure": "a calculated one from the Open Quantum Materials Database"}, "values": {"refractive_index_at_589_nm": null, "onset_of_direct_absorption_at_1_per_μm_eV": null}, "ground_state": {"method": "r²SCAN", "program": "dft", "energy_above_hull_meV_per_atom": 173, "magnetic_order": "none"}, "notes_on_the_results": {"notes": ["Since the unshifted direct gap with the coupling is so narrow, none of the figures in these notes is given as a value.", "Every transition is moved up by 1.08 eV, which without the coupling would make the least direct gap 1.22 eV, as in HSE06. The coupling narrows r²SCAN's least direct gap by 0.10 eV, to 0.05 eV, which the shift makes 1.13 eV. It narrows r²SCAN's band gap by 0.09 eV, and the same change turns the 1.21 eV in HSE06 into 1.12 eV.", "Averaged over polarisations, absorption reaches 1 per μm (10⁴ cm⁻¹) at 1.13 eV, which is at the band gap of 1.12 eV, and 10 per μm at 1.13 eV. At 589 nm (2.10 eV) it is 18 per μm.", "Up to 8 eV, the mean ε₂, smoothed by 0.1 eV, has peaks of 33 at 1.3 eV and 2.7 at 2.7 eV.", "With the ions held, the mean permittivity is 12.37 in the static limit, for a long-wave index of 3.52 and a birefringence of 0.526. At 589 nm the mean refractive index is 0.98 (0.80 along b, 0.90 nearly perpendicular to the ab plane and 1.35 at 6° from a), with a birefringence of 0.554. That photon's energy lies above the direct gap, so the index there is the real part of a complex one, and can change fast with the wavelength. The mean index rises by 1.1869 from 656 to 486 nm, for an Abbe number of -0.0, which doesn't count, since the crystal absorbs at or near those wavelengths.", "Sunlight (AM1.5G) offers 43.7 mA/cm² above the band gap of 1.12 eV, of which a film 500 nm thick on a mirror, with no reflection at its front, absorbs 43.5. With only the radiative loss of a perfect absorber with that gap, the film's efficiency would be 33.2%.", "Without the coupling, by the same functional and shift, absorption would reach 1 per μm at 1.22 eV, which is 0.01 eV above its band gap of 1.21 eV; at 589 nm the absorption would be 19 per μm and the index 1.69; the film's efficiency would be 32.9%.", "The shift exceeds the unshifted direct gap with the coupling, so the strength of the absorption near the edge is uncertain. With the coupling the unshifted direct gap is under 0.15 eV. In this sum one k-point at so narrow a gap stands for its whole cell of the mesh, or is missed, so the absorption near the edge and the permittivity can be out several times over. r²SCAN misplaces the f levels of Yb, so the transitions from or to them are unreliable.", "The remaining notes are on the crystal's structure and ground state.", "Another structure of this formula, one built by analogy with a form of CaBiO₂I, in space group I4mm, lies 20 meV per atom below the crystal."], "on_the_method": {"known_error": "Our tests don't cover a spectrum that fails its checks."}}, "run_times": {"this_property": ["r²SCAN single point (10 atoms, 36 k-points): 10 s on 4 vCPUs (Intel Xeon).", "HSE06 single point with band energies (10 atoms, 72 k-points, bands at 9 k-points): 4.8 min on 16 vCPUs (Intel Xeon).", "r²SCAN+SOC single point with band energies (10 atoms, 72 k-points, with a search for the band edges over many further k-points): 17 s on 16 vCPUs (Intel Xeon).", "r²SCAN+SOC ground state and band symmetries (10 atoms, 96 k-points): 3.7 min on 16 vCPUs (Intel Xeon).", "r²SCAN+SOC single point with independent-particle optics (10 atoms, 180 k-points, 1,440-point k-mesh for the optics, 106 empty bands): 71 min on 16 vCPUs (Intel Xeon).", "r²SCAN single point with independent-particle optics (10 atoms, 180 k-points, 1,440-point k-mesh for the optics, 121 bands): 82 s on 16 vCPUs (Intel Xeon).", "r²SCAN single point with independent-particle optics (10 atoms, 140 k-points, 70-point k-mesh for the optics, 121 bands, k·p interpolation between the k-points): 1.9 min on 4 vCPUs (Intel Xeon).", "Together these used 22 vCPU-hours."]}}